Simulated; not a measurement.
{"formula": "K2S", "space_group": "Fm-3m", "property": "the gap's shift by zero-point motion and by warming, and its slope", "method": {"name": "the gap with temperature, starting from the crystal as relaxed in r²SCAN+rVV10", "program": "VASP 6.6.1; our DFT code; the learned potential PET-OMAD; the learned potential PET-MAD", "settings": {"functional": "r2SCAN"}, "run_in": "r²SCAN", "by_quantity": ["band gap: r²SCAN+rVV10's gap plus its shift to 300 K, by r²SCAN's harmonic phonons, and in part a learned potential's expansion of a structure that it relaxed and DFT didn't", "slope of the gap with temperature, zero-point shift of the gap: r²SCAN's harmonic phonons, and in part a learned potential's expansion of a structure that it relaxed and DFT didn't"], "in_general": "Second-order perturbation theory (Allen, Heine and Cardona, non-adiabatic) shifts the ground state's band edges by PBEsol's or r²SCAN's harmonic phonons, corrected for long polar waves. Thermal expansion comes from a learned potential, which relaxes the crystal itself, and its effect from the ground state's method. Anharmonicity, spin–orbit coupling and excitons are omitted. PBE's zero-point shifts mostly lie within 25% of measured ones (Miglio and others, 2020), and slopes are usually too gentle. A run that names no functional takes r²SCAN where the tool allows that for the crystal, and otherwise PBEsol. In our tests on 15 crystals, r²SCAN's zero-point shifts were 40% over measured ones at the median. PBEsol's shifts are ABINIT's or Quantum ESPRESSO 7.5's, with our own pseudopotentials. r²SCAN's are VASP's, from displaced supercells. Our scripts join the sums and work out α, the expansion, supercells' force constants and, outside ABINIT, the longest waves."}, "caution": "Some of these results are doubtful; see the notes after them.", "structure": {"cell": {"a": 7.358}, "sites": [["K", "8c", 0.25, 0.25, 0.25], ["S", "4a", 0, 0, 0]], "relaxed_in": "r²SCAN+rVV10", "starting_structure": "a measured one from the Crystallography Open Database"}, "values": {"zero-point_shift_of_the_gap_with_r²SCAN's_phonons_in_meV": -296, "shift_of_the_gap_at_300_K_from_the_static_crystal's_with_r²SCAN's_phonons_in_meV": -530, "change_of_the_gap_with_temperature_near_300_K_with_r²SCAN's_phonons_in_meV/K": -1.136, "change_of_the_gap_with_temperature_near_300_K_at_a_fixed_lattice_with_r²SCAN's_phonons_in_meV/K": -0.941, "zero-point_shift_of_the_gap_at_a_fixed_lattice_with_r²SCAN's_phonons_in_meV": -277, "shift_of_the_gap_at_300_K_at_a_fixed_lattice_with_r²SCAN's_phonons_in_meV": -466, "band_gap_at_300_K_with_r²SCAN's_phonons_in_eV": 2.16, "Fröhlich_coupling_α_of_the_more_strongly_coupled_carrier_with_r²SCAN's_phonons": 9.3}, "notes_on_the_results": {"notes": ["The gap with temperature, by the non-adiabatic theory of Allen, Heine and Cardona in VASP, with r²SCAN's electrons and harmonic phonons in the ground state's own cell. Between the ground state's band edges this calculation has a gap of 2.81 eV.", "At a fixed lattice, zero-point motion moves the valence edge (at X) by +201 meV and the conduction edge (at Γ) by −76, and so the gap by −277. At 300 K these are +318, −148 and −466 meV.", "For comparison, the long-range field of polar phonons alone would bind a hole by 279 meV (α = 9.3, with ⟨√m⟩² = 7.3 electron masses), and an electron by 63 meV (α = 2.1, with ⟨√m⟩² = 0.38 electron masses). That is Fröhlich's αħω, with ε∞ = 2.9, ε₀ = 5.5 and a mean polar phonon of 30 meV. The Born charges and ε∞ are by perturbation theory in our DFT code, with r²SCAN.", "The phonons' mean energy is 16 meV. The atoms' root mean square displacements along one axis at 0 and 300 K are, in pm: S 6.3 and 13.5; K 6.6 and 15.3.", "The thermal expansion is by the quasi-harmonic approximation to first order, in the learned potential PET-OMAD, on a structure that the potential relaxed and DFT didn't. Put on the ground state's own cell, it changes the volume by +0.80% at 0 K and +2.65% at 300 K. In r²SCAN+rVV10 that moves the gap by −20 and −64 meV, with a slope of −0.195 meV/K near 300 K. A second learned potential, PET-MAD, gives its own expansion, likewise of a structure that it relaxed, by which the gap in r²SCAN+rVV10 moves by −20 and −64 meV, with a slope of −0.196 meV/K. Such potentials' expansions are typically 10 to 20% off measurement.", "In all, the gap lies −296 meV from the static crystal's at 0 K, and −530 meV at 300 K. Near 300 K it changes by −1.136 meV/K: −0.941 by vibrations and −0.195 by expansion. With r²SCAN+rVV10's static gap of 2.69 eV, that leaves 2.16 eV at 300 K.", "The phonons were calculated in one supercell, of 48 atoms and with one wave vector for its electrons, and interpolated to a mesh of 24×24×24, with a correction for longer polar waves. Halving that mesh moves the shifts at 0 and 300 K by 11 and 2 meV, and the slope by 0.08 meV/K. A hole couples so strongly that it may well trap itself, which this theory leaves out. The sum's broadening, of 20 meV, makes the polar phonons' part of the slope a tenth or two too steep."], "on_the_method": {"caveats": ["A hole couples so strongly that it may well trap itself, which this theory leaves out.", "A second learned potential, PET-MAD, gives its own expansion, likewise of a structure that it relaxed, by which the gap in r²SCAN+rVV10 moves by −20 and −64 meV, with a slope of −0.196 meV/K. Such potentials' expansions are typically 10 to 20% off measurement."]}}, "run_times": {"this_calculation": ["Our DFT code, r²SCAN single point (3 atoms, 5×5×5 k-mesh): 1 s on 4 vCPUs (AMD EPYC).", "Our DFT code, r²SCAN DFPT permittivity and Born charges with their ground state (3 atoms, 5×5×5 k-mesh, 6×6×6 k-mesh for the field's response in a reduced basis): 17 s on 4 vCPUs (AMD EPYC).", "The learned potential PET-OMAD, relaxation, and quasi-harmonic phonons in supercells (3-atom unit cell): 26 s on 4 vCPUs (Intel Xeon).", "Our DFT code, r²SCAN+rVV10 single point, 7 runs (3 atoms, 7×7×7 k-mesh): 2 s each on 4 vCPUs (AMD EPYC), summing to 14 s.", "Our DFT code, r²SCAN+rVV10 single point with band energies, 7 runs (3 atoms, 5×5×5 k-mesh, bands at 21 k-points): 2 s each on 4 vCPUs (AMD EPYC), summing to 14 s.", "The learned potential PET-MAD, relaxation, and quasi-harmonic phonons in supercells (3-atom unit cell): 33 s on 4 vCPUs (Intel Xeon)."]}}